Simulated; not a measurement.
{"formula": "CoCu", "space_group": "P3m1", "property": "band gap", "method": {"name": "HSE06, without phonons or spin–orbit coupling", "program": "dft", "known_error": "In our tests HSE06 closed several narrow gaps, of up to 0.3 eV, and an optical one of 0.75 eV. A zero can also be false where the real crystal has a lower symmetry."}, "notes": ["The remaining notes are on the crystal's structure and ground state.", "r²SCAN puts the magnetic metals Cr, Fe and Co too low in energy beside many of their compounds, so one that has been made can seem unstable, most of all where that element is among its competing phases.", "r²SCAN can give a metal moments that are too large, or that the real one lacks, and can choose the wrong order."], "caution": "The crystal's structure or ground state is in some doubt; see the notes after the results.", "values": {"band_gap_eV": 0.0}, "structure": {"cell": {"a": 2.497, "c": 16.455}, "sites": [["Co", "1a", 0, 0, 0], ["Co", "1a", 0, 0, 0.3641], ["Co", "1b", "1/3", "2/3", 0.1199], ["Co", "1c", "2/3", "1/3", 0.2438], ["Cu", "1a", 0, 0, 0.7452], ["Cu", "1b", "1/3", "2/3", 0.4916], ["Cu", "1b", "1/3", "2/3", 0.872], ["Cu", "1c", "2/3", "1/3", 0.6183]], "relaxed_in": "r²SCAN", "starting_structure": "a calculated one from the Open Quantum Materials Database"}, "ground_state": {"method": "r²SCAN", "program": "dft", "energy_above_hull_meV_per_atom": 41, "band_gap_eV": 0.0, "magnetic_order": "ferromagnetic", "kind_of_order_is_decided_in_this_method": false}, "notes_on_the_results": {"notes": ["Neither spin has a gap at the Fermi level in HSE06.", "The remaining notes are on the crystal's structure and ground state.", "The magnetic order is undecided, since the lowest states are too close to rank with confidence."]}, "run_times": {"this_property": ["HSE06 single point with band energies (8 atoms, 225 k-points, bands at 11 k-points, spin-polarised): 2.3 min on 16 vCPUs (AMD EPYC).", "HSE06 single point (8 atoms, 225 k-points, spin-polarised): 80 s on 16 vCPUs (AMD EPYC).", "Together these used 58 vCPU-minutes."]}}